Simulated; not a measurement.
{"formula": "AgTiWO6", "space_group": "C2/c", "property": "Bader charges", "method": {"name": "r²SCAN, with Bader's analysis of the density", "program": "our DFT code", "known_error": "In our tests on over 100 crystals, our DFT code's and VASP's mean charges of an element differed by 0.01 e in the median, and by about 0.3 e at most, in perchlorates, where our DFT code's match a calculation with all the electrons."}, "notes": ["A Bader charge is not an oxidation state: in a salt it's usually smaller, and in an alloy it also counts how the atoms share the space.", "Our own script averages the atoms' charges, and gives any maximum of the density on a bond between two like atoms of a non-metal or metalloid to those atoms.", "The values leave out spin–orbit coupling.", "The remaining notes are on the crystal's structure and ground state.", "r²SCAN can choose the wrong magnetic order, or give one to a crystal that really has none."], "caution": "The crystal's structure or ground state is in some doubt; see the notes after the results.", "structure": {"cell": {"a": 5.068, "b": 9.026, "c": 9.503, "beta": 92.33}, "sites": [["Ag", "4a", 0, 0, 0], ["Ti", "4e", 0, 0.3596, 0.25], ["W", "4e", 0, 0.692, 0.25], ["O", "8f", 0.148, 0.4688, 0.8581], ["O", "8f", 0.1847, 0.1581, 0.8645], ["O", "8f", 0.1995, 0.2189, 0.358]], "relaxed_in": "r²SCAN", "starting_structure": "a calculated one from the Alexandria database"}, "values": {"mean_charges_e": {"Ag": 1.16, "Ti": 2.33, "W": 3.12, "O": -1.1}, "mean_basin_volumes_Å3": {"Ag": 15.4, "Ti": 6.8, "W": 8.7, "O": 12.9}}, "ground_state": {"method": "r²SCAN", "program": "our DFT code", "energy_above_hull_meV_per_atom": 69, "magnetic_order": "antiferromagnetic", "kind_of_order_is_decided_in_this_method": false}, "notes_on_the_results": {"notes": ["The remaining notes are on the crystal's structure and ground state.", "The crystal's relaxation began in space group P-31c with 18 atoms in the primitive cell, and didn't keep that symmetry.", "The magnetic order is undecided, since the states that were compared may fill their orbitals differently.", "Against the structure on which the magnetic orders were first compared, the lowest one's relaxation strains the crystal by up to 2.4% and shifts atoms by up to 0.33 Å.", "Without a U, the gap in r²SCAN of a compound with moments on an open d shell can be several times too narrow."]}, "run_times": {"this_property": ["Our DFT code, r²SCAN single point with Bader charges (36 atoms, 384 k-points, spin-polarised): 2.4 min on 16 vCPUs (AMD EPYC)."]}}